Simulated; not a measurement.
{"formula": "Ca6PtAs2", "space_group": "P-62m", "property": "relaxed structure and formation energy", "method": {"name": "r²SCAN+rVV10", "program": "dft", "known_error": "On compounds with a large volume per atom in our tests, it missed measured formation enthalpies by 0.06 eV per atom and volumes by 1.7% on average. Its competing phases and elements may have used any of our builds. Put on one zero, their energies agreed within 0.13 meV per atom in nine of ten, but about one magnetic run in fifty ended in another state."}, "notes": ["A learned potential took the relaxation's first steps, and DFT finished it. No distortion of lower symmetry was looked for, except any that an order of spins or orbitals brings, so the crystal may be unstable against one.", "The values with spin–orbit coupling rest on a further run, with no atom moved and the spins started along c. All the others leave it out.", "The hull is built from a list of measured and predicted phases of these elements, in the same method. Most of those were relaxed by a learned potential and then loosely by DFT, which in a few left the potential's cell as it was.", "In our tests the cohesive energies of 22 transition metals missed by 0.4 eV per atom on average, and a compound carries its elements' errors in proportion.", "The states at the Fermi level are averaged over about 0.1 eV.", "A label such as Ca1 counts that element's sites, in the structure's order.", "The formation energy is relative to fcc Ca, fcc Pt and grey As.", "Our list of phases has no other structure of this formula, so none was compared."], "caution": "Some of these results are doubtful; see the notes after them.", "structure": {"cell": {"a": 7.849, "c": 4.438}, "sites": [["Ca", "3f", 0.4113, 0, 0], ["Ca", "3g", 0.7464, 0, 0.5], ["Pt", "1a", 0, 0, 0], ["As", "2d", "1/3", "2/3", 0.5]], "relaxed_in": "r²SCAN+rVV10", "before_relaxation": {"source": "a calculated one from the Alexandria database", "space_group": "P-62m", "cell": {"a": 7.914, "c": 4.494}, "sites": [["Ca", "3f", 0.4085, 0, 0], ["Ca", "3g", 0.7463, 0, 0.5], ["Pt", "1a", 0, 0, 0], ["As", "2d", "1/3", "2/3", 0.5]]}}, "values": {"formation_energy_eV_per_atom": -1.0, "energy_above_hull_meV_per_atom": 57, "cohesive_energy_eV_per_atom": 3.84, "band_gap_eV": 0.0, "states_at_fermi_level_per_eV_per_atom": 0.43, "unenhanced_sommerfeld_coefficient_mJ_per_K2_per_mol_of_atoms": 1.02, "density_g_per_cm3": 4.11, "volume_Å3_per_atom": 26.3, "magnetic_order": "ferromagnetic", "kind_of_order_is_decided_in_this_method": false, "net_moment_μB_per_formula_unit": 0.7, "formation_energy_with_spin_orbit_eV_per_atom": -0.998, "band_gap_with_spin_orbit_eV": 0.0, "states_at_fermi_level_with_spin_orbit_per_eV_per_atom": 0.45, "dimensions_of_bonding": 3, "is_polar": false, "nearest_neighbours_Å": {"Ca–As": 2.98, "Ca–Pt": 2.98}, "neighbours": {"Ca1": "1 Pt at 3.23 Å, 4 As at 3.25 Å and 6 Ca (2 at 3.44 and 4 at 3.59 Å)", "Ca2": "2 As at 2.98 Å, 2 Pt at 2.98 Å and 8 Ca (2 at 3.44, 2 at 3.45 and 4 at 3.59 Å)", "Pt": "9 Ca (6 at 2.98 and 3 at 3.23 Å) [tricapped trigonal prism]", "As": "9 Ca (3 at 2.98 and 6 at 3.25 Å) [AsCa₉ tricapped trigonal prism]"}, "lowest_mixture_of_other_formulas": [{"formula": "Ca5As3", "space_group": "P6_3/mcm", "share_of_atoms": 0.593, "formation_energy_eV_per_atom": -1.325, "structure_is_from": "the Materials Project"}, {"formula": "Ca5Pt2", "space_group": "C2/c", "share_of_atoms": 0.389, "formation_energy_eV_per_atom": -0.699, "structure_is_from": "the Materials Project"}, {"formula": "Ca", "share_of_atoms": 0.018}], "energy_above_that_mixture_meV_per_atom": 57}, "notes_on_the_results": {"notes": ["Through its 4 As, Ca1 shares edges with 8 Ca, and corners with 16 Ca (Ca–As–Ca 70 to 137°). Through its 2 As, Ca2 shares edges with 2 Ca, and corners with 12 Ca (Ca–As–Ca 70 to 137°). That count leaves out Pt.", "The magnetic order is undecided, since a rougher run with opposed spins, which are slight within the atomic spheres, ended near or below parallel spins and wasn't followed up. DFT often gives a metal weak moments that the real one lacks, so this one's may not be real."]}, "run_times": {"relaxation_and_ground_state": ["The learned potential PET-MAD, first guess at the structure, which DFT may not use (9 atoms): 16 s on 4 vCPUs (AMD EPYC).", "r²SCAN+rVV10 single point, 7 runs (9 atoms): from 12 s (200 k-points, light settings) to 32 s (200 k-points, spin-polarised, light settings) on 4 vCPUs (AMD EPYC), summing to 2.7 min.", "r²SCAN+rVV10 single point, 5 runs (spin-polarised): from 19 s (9 atoms, 539 k-points) to 39 s (18 atoms, 144 k-points, light settings) on 16 vCPUs (AMD EPYC), summing to 2.1 min.", "r²SCAN+rVV10 relaxation, 2 runs (9 atoms, spin-polarised): 19 s (225 k-points, 5 steps) and 25 s (539 k-points, 3 steps) on 16 vCPUs (AMD EPYC).", "r²SCAN+rVV10 single point with band energies (9 atoms, 539 k-points, bands at 116 k-points, spin-polarised): 39 s on 16 vCPUs (AMD EPYC).", "r²SCAN+rVV10 single point with density of states (9 atoms, 112 k-points, 896-point k-mesh for the density of states, spin-polarised): 20 s on 16 vCPUs (AMD EPYC).", "r²SCAN+rVV10+SOC single point with density of states (9 atoms, 112 k-points, 896-point k-mesh for the density of states): 45 s on 16 vCPUs (AMD EPYC).", "Together these used 86 vCPU-minutes."]}}